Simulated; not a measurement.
{"formula": "Ca(VO)2(PO4)2", "space_group": "Fdd2", "property": "electronic permittivity and Born charges", "method": {"name": "HSE06 perturbation theory, with the ions held, on the structure from r²SCAN+U (U = 1 eV on V), in its magnetic order", "program": "dft", "known_error": "In our tests of HSE06 on 15 magnetic insulators, beside four in which it gave no value or didn't finish, the electronic permittivity was typically 6% from the measured one, and no crystal's mean error was much over 10%, except in two compounds of Eu, whose values were 20 and 51% too high."}, "notes": ["The indices and the reflectance, at normal incidence, hold well below the gap and above the vibrations, and the polarisability is by Clausius and Mossotti's relation. A single permittivity is a mean over directions, and the single index and the reflectance follow from the mean electronic permittivity. The principal indices are listed lowest first, and the birefringence is their spread.", "Tensors have x along a and y in the plane of a and b, and a Born tensor is that of the atom at its site's listed position, with a row for each direction of the field. An element's sites are numbered in the structure's order.", "The structure's stability wasn't tested in HSE06.", "The remaining notes are on the crystal's structure and ground state.", "r²SCAN+U can choose the wrong magnetic order, or give one to a crystal that really has none.", "A U can give moments to a compound with one d electron that really has none, as it does the metal SrVO₃, and VO₂, whose ions really pair."], "caution": "The crystal's structure or ground state is in some doubt; see the notes after the results.", "structure": {"cell": {"a": 11.671, "b": 15.824, "c": 7.207}, "sites": [["Ca", "8a", 0, 0, 0], ["V", "16b", 0.1112, 0.1186, 0.6063], ["P", "16b", 0.0004, 0.2077, 0.9951], ["O", "16b", 0.0006, 0.0831, 0.493], ["O", "16b", 0.0116, 0.1481, 0.8286], ["O", "16b", 0.0137, 0.3493, 0.6661], ["O", "16b", 0.1049, 0.2338, 0.4774], ["O", "16b", 0.108, 0.264, 0.012]], "relaxed_in": "r²SCAN+U (U = 1 eV on V)", "starting_structure": "a measured one from the Crystallography Open Database"}, "values": {"electronic_permittivity": 3.54, "refractive_index": 1.88, "principal_refractive_indices": [1.816, 1.884, 1.939], "birefringence": 0.123, "reflectance_below_the_gap": 0.093, "electronic_polarisability_Å3_per_formula_unit": 18.2, "electronic_permittivity_tensor": [[3.76, 0, 0], [0, 3.3, 0], [0, 0, 3.55]], "born_charges_e": [{"site": "Ca", "mean": 2.58, "tensor": [[2.61, -0.02, 0], [-0.02, 2.52, 0], [0, 0, 2.6]]}, {"site": "V", "mean": 4.54, "tensor": [[5.45, 0.37, 1.3], [-0.5, 3.54, -0.1], [0.75, 0.38, 4.63]]}, {"site": "P", "mean": 3.98, "tensor": [[3.6, 0.24, -0.73], [-0.03, 4.36, 0.06], [-0.54, 0.04, 3.97]]}, {"site": "O1", "mean": -2.08, "tensor": [[-3.47, -0.19, -1.68], [-0.09, -0.96, -0.08], [-1.66, -0.08, -1.81]]}, {"site": "O2", "mean": -1.96, "tensor": [[-1.36, 0.22, 0.65], [0.31, -1.86, -0.84], [0.66, -0.82, -2.66]]}, {"site": "O3", "mean": -1.97, "tensor": [[-1.62, -0.34, -0.87], [-0.29, -1.72, -0.67], [-0.75, -0.69, -2.55]]}, {"site": "O4", "mean": -1.88, "tensor": [[-1.85, 0.58, 0.05], [0.66, -2.4, 0.38], [0.01, 0.34, -1.4]]}, {"site": "O5", "mean": -1.92, "tensor": [[-2.06, -0.82, 0.16], [-0.73, -2.23, 0.42], [0.09, 0.45, -1.49]]}]}, "ground_state": {"method": "r²SCAN+U", "program": "dft", "energy_above_hull_meV_per_atom": 0, "magnetic_order": "ferromagnetic", "kind_of_order_is_decided_in_this_method": false}, "notes_on_the_results": {"notes": ["The remaining notes are on the crystal's structure and ground state.", "The magnetic order is undecided, since the lowest states are too close to rank with confidence.", "The gap depends on the order: in r²SCAN+U and on the same k-points, another state, with opposed spins and no net moment, has a gap that is 0.09 eV wider."]}, "run_times": {"this_property": ["HSE06 single point (30 atoms, 16 k-points, spin-polarised): 4.2 min on 16 vCPUs (AMD EPYC).", "HSE06 DFPT permittivity and Born charges with their ground state (30 atoms, 16 k-points, spin-polarised): 20 min on 32 vCPUs (AMD EPYC).", "Together these used 12 vCPU-hours."]}}